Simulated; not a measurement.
{"formula": "Ba2NdSbO6", "space_group": "R-3", "property": "point defect", "of": {"defect": "Si on Sb's site"}, "method": {"name": "r²SCAN supercell at one k-point, searched from several starting structures in PBEsol, corrected for its size, and set against HSE06's band edges", "program": "VASP 6.6.1, with our DFT code for the band edges and the permittivity, and pydefect 0.10.1 for the correction", "known_error": "Twenty-four acceptors' levels were 0.26 eV from measured ones on average, and mostly too deep, and localised holes were up to 0.8 eV too deep; formation energies were 0.5 eV off for Schottky and Frenkel pairs, nearly all in halides, and a like calculation of neutral oxygen vacancies was 0.8 eV off."}, "notes": ["Charges from +3 to −1 were calculated, in a supercell of 60 atoms whose images lie 10.5 Å apart. There, at one mean-value k-point, away from Γ, VASP relaxed 18 defect structures with PBEsol, and then, with r²SCAN, the best at each charge that the defect held. A relaxation stops, often at its first step in the second functional, once it is predicted to gain under 4 meV more in the first or 8 meV in the second, and that gain is counted. One that runs out of steps may have up to 50 meV left. The size correction (after Kumagai and Oba) uses a static permittivity of 21 to 26 by axis.", "Each charge's spin was chosen at a k-point that splits degenerate levels, and in PBEsol unless another came close there, so a higher one may be the true one. This Si has no valence electron left to give once the defect's charge is −1, so at +3 the further holes are on the host's atoms. Only the nearest neighbours are listed, so longer bonds may be left out. HSE06 often makes so wide a gap too narrow, by a few tenths of an eV or, in the widest, by over 2 eV, so levels may lie further from one edge or both than is given, and one just inside the true gap may be missed. The edges' error also passes into the formation energies of charged states, and of those with a shallow or localised carrier.", "The remaining notes are on the crystal's structure and ground state.", "Nd is calculated as trivalent, with its 4f electrons held in the core, so their moment and levels are left out. Its PAW file is pslibrary's, regenerated with an added f projector that was set by agreement with VASP.", "The gap in r²SCAN is usually too narrow, but the 4f levels that are left out, above all Pr's and Tb's, can really lie inside a wide gap, and make the real one narrower still.", "The ground state's values with spin–orbit coupling are our DFT code's without it, plus the changes that VASP finds in r²SCAN, since our DFT code can't add it with our PAW files that hold 4f electrons in the core."], "caution": "Some of these results are doubtful; see the notes after them.", "structure": {"cell": {"a": 6.087, "c": 14.798}, "sites": [["Ba", "6c", 0, 0, 0.251], ["Nd", "3a", 0, 0, 0], ["Sb", "3b", 0, 0, 0.5], ["O", "18f", 0.0273, 0.4727, 0.2443]], "relaxed_in": "r²SCAN", "starting_structure": "a calculated one from the Materials Project"}, "values": {"host_band_gap_eV": 5.73, "stable_charges": [0, -1], "further_charges_may_be_stable": true, "transition_levels": [{"charges": "0/-1", "above_valence_band_eV": 1.52, "below_conduction_band_eV": 4.2, "kind": "hole localised at the defect"}], "formation_energy_with_fermi_level_at_valence_band_top_eV": {"0": 3.45, "-1": 4.97}, "formation_energy_with_fermi_level_in_mid_gap_eV": 2.11, "growth_for_these_energies": {"favours_the_defect": "most", "chemical_potentials_from_elements_at_0_K_eV": {"Si": -9.31, "Sb": -5.44}, "in_equilibrium_with": ["O₂ gas at 1000 K and 1 bar", "solid Nd₂O₃ from the Materials Project", "solid Ba₂SiO₄ from the Materials Project"]}, "unpaired_electrons": {"0": 1, "-1": 0}, "capture_of_a_carrier": {"charge_before": 0, "captures": "electron", "zero_phonon_line_eV": 4.2, "relaxation_energy_eV": 1.2, "mean_phonon_energy_meV": 60, "huang_rhys_factor": 20.1, "classical_barrier_to_nonradiative_capture_eV": 1.87, "emission_peak_if_radiative_eV": 3.0, "emission_width_at_300_K_eV": 0.7}}, "ground_state": {"method": "r²SCAN", "program": "our DFT code", "energy_above_hull_meV_per_atom": 0, "magnetic_order_without_4f_moments": "none"}, "notes_on_the_results": {"notes": ["Aligned by the mean electrostatic potential, HSE06's valence-band top lies 0.78 eV below r²SCAN's, and its conduction-band bottom 0.20 eV above r²SCAN's, whose gap is 4.75 eV with the supercell's settings. These values leave out spin–orbit coupling, which hardly changes the ground state's gap. The 4f electrons of Nd are held in the core, so any band edge, level or trapping that they would bring is left out. Unless it is said below, a deep level stays put while those edges move, so its depth changes by that edge's shift.", "At the level (0/−1) the hole is localised on a pair of O that were 2.64 Å apart. Its energy is taken from the orbital that it empties, in the distorted cell with that orbital filled, since r²SCAN would spread it out, and moves with the valence-band top from r²SCAN to HSE06.", "At a charge of −1, it has 6 O at 1.87 Å, where Sb had 6 O at 2.00 Å. At a charge of +1, with two unpaired electrons and 89% of the atoms' spin on six O, it has 6 O at 1.81 Å, where Sb had 6 O at 2.00 Å. At a charge of +2, with one unpaired electron and 75% of the atoms' spin on four O, it has 6 O at 1.69 to 2.01 Å, where Sb had 6 O at 2.00 Å, and lies 0.3 Å off the site, and 2 O atoms have moved 0.7 Å off their sites, and two O have formed a bond of 1.48 Å. At a charge of +3, it has 6 O at 1.68 to 2.00 Å, where Sb had 6 O at 2.00 Å, and lies 0.3 Å off the site, and 2 O atoms have moved 0.7 Å off their sites, and two O have formed a bond of 1.47 Å. At a charge of 0 the defect has the localised hole. It is shared by two O, which close from 2.64 to 2.32 Å and hold 43% of its orbital each.", "At a charge of 0 the defect can capture an electron from the conduction-band bottom, which frees 4.20 eV. The atoms then move, by 3.3 amu^½ Å in mass-weighted distance, and give 1.20 eV to phonons, so the emission peaks at 3.00 eV. Of that relaxation, 0.38 eV is the correction for the cell's size, mostly for the ions' polarisation beyond it. The motion and its forces are only those within the cell. By the forces that set off that motion, the phonons' mean energy is 60 meV, and so the Huang–Rhys factor is 20. That makes the band 0.63 eV wide at half its height in the cold, and 0.70 eV at 300 K. The two states' parabolas cross 1.9 eV up, which is the classical barrier to capture without light. Any error in HSE06's gap passes into these energies. Stiff modes rule the phonons' mean energy, so the Huang–Rhys factor is a lower bound. The electron is taken from its band's edge, though by this method it first traps itself in this crystal, by 0.76 eV, which would lower the zero-phonon line by as much. In our tests in GaN, this method's emission peaks were 0.15 to 0.9 eV too low.", "At a charge of +1, but for the move of the valence-band top to HSE06's, holes are bound hardly more deeply than in the perfect crystal, if at all, and may lie on the host. So that charge isn't counted. By this method a hole also traps itself in the perfect crystal, by 0.48 eV, so no more than the rest of its depth binds it to the defect. Whether a charge more positive than 0 is stable isn't known, since that turns on an energy that this method can't give.", "These numbers aren't settled, and are only for information. With the Fermi level at the valence-band top, the formation energy came out at 0.95 eV at a charge of +3, 1.26 eV at +2 and 2.25 eV at +1. Counted from the valence-band top, the runs put the level (+3/+2) at 0.31 eV, the level (+2/+1) at 0.99 eV and the level (+1/0) at 1.20 eV.", "O₂ is taken as no richer than at 1000 K and 1 bar, and all else is at 0 K. With the Fermi level less than 0.75 eV below the conduction-band bottom its energy is below zero, so it would form until it had pushed the Fermi level back."]}, "run_times": {"this_property": ["Our DFT code, r²SCAN single point (10 atoms, 4×4×4 k-mesh): 4 s on 4 vCPUs (AMD EPYC).", "Our DFT code, HSE06 single point with band energies (10 atoms, 3×3×3 k-mesh, bands at 1 k-point): 17 s on 16 vCPUs (Intel Xeon).", "Our DFT code, r²SCAN single point with band energies (10 atoms, 5×5×5 k-mesh, bands at 4 k-points): 8 s on 4 vCPUs (Intel Xeon).", "Our DFT code, r²SCAN DFPT Γ-point phonons, permittivity and Born charges with their ground state (10 atoms, 4×4×4 k-mesh, 4×4×4 k-mesh for the field's response in a reduced basis, 8×8×8 k-mesh for the sum of the electric susceptibility): 2.8 min on 16 vCPUs (AMD EPYC).", "pydefect, finite-size charge corrections, 27 runs: 1 to 3 s each on 4 vCPUs (AMD EPYC), summing to 70 s.", "Its runs, timed or not, include those on the perfect crystal, and any on an element, but not those behind its hull of competing phases."]}}